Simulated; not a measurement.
{"material": "an amorphous solid of 30.0% CaO, 10.0% Al₂O₃, 60.0% SiO₂ by moles", "nominal_atomic_percent": {"Al": 6.9, "Ca": 10.34, "O": 62.07, "Si": 20.69}, "how_its_cells_were_made": "The learned potential PET-MAD-S 1.6 cooled 6 melts of about 100 atoms (starting temperature 3700 to 4500 K) at 82 to 98 K/ps, with its pressure corrected to DFT's, to 45% of their starting temperature, and then to 300 K in a few ps. VASP, in r²SCAN+rVV10 without spin, then relaxed each glass's atoms and volume at 0 K. Springs kept the hot anions from pairing. So fast a quench leaves more disorder than a real glass has, and the composition may really crystallise or unmix.", "cell": "Number 5 of 6. One cell's values scatter about the glass's.", "atoms_in_the_cell": {"Al": 6, "Ca": 11, "O": 62, "Si": 21}, "structure": {"method": "A learned potential's quench, last relaxed in r²SCAN+rVV10 by our DFT code.", "cubic_cell_side_angstrom": 10.927, "positions_angstrom": {"Al": [[8.35, 10.3, 0.77], [3.18, 5.88, 1.99], [6.73, 5.66, 6.78], [6.64, 1.0, 10.04], [7.17, 4.73, 0.81], [1.45, 0.09, 7.84]], "Ca": [[1.19, 4.86, 10.12], [0.19, 1.4, 1.65], [9.41, 7.13, 9.44], [6.66, 0.94, 3.13], [3.84, 6.78, 7.54], [10.18, 5.1, 2.34], [2.34, 7.16, 4.41], [10.75, 2.63, 5.62], [10.02, 9.13, 6.74], [7.64, 1.29, 6.81], [6.07, 8.09, 4.82]], "O": [[0.04, 7.25, 7.87], [10.84, 4.76, 6.98], [9.84, 0.08, 0.18], [2.58, 2.82, 5.04], [1.67, 8.43, 10.89], [9.86, 0.53, 6.18], [10.79, 6.56, 0.37], [8.25, 7.67, 5.42], [3.81, 8.63, 9.29], [2.19, 2.62, 2.47], [6.19, 8.07, 1.33], [2.53, 6.41, 9.33], [4.32, 7.07, 2.93], [8.16, 0.51, 9.1], [4.29, 2.44, 0.79], [9.82, 4.6, 9.31], [0.55, 4.04, 3.87], [2.11, 0.75, 0.78], [8.05, 3.43, 0.01], [10.02, 1.28, 3.64], [1.5, 9.84, 6.47], [2.09, 6.12, 6.37], [3.85, 9.42, 1.67], [5.49, 4.73, 0.48], [1.65, 6.84, 2.18], [8.94, 3.06, 7.12], [3.03, 4.95, 3.48], [1.6, 1.69, 7.08], [7.79, 0.07, 4.82], [7.17, 0.66, 0.78], [8.31, 5.63, 7.55], [8.97, 5.11, 4.55], [4.06, 0.87, 2.73], [5.56, 4.71, 7.68], [0.02, 8.89, 1.89], [10.11, 9.6, 4.35], [7.79, 6.24, 0.15], [3.92, 3.71, 9.44], [6.15, 2.3, 8.86], [7.22, 2.89, 4.43], [3.57, 0.42, 5.76], [2.65, 9.76, 3.97], [10.15, 2.13, 9.6], [5.24, 10.87, 10.05], [10.84, 10.69, 8.64], [8.2, 8.69, 8.02], [5.38, 9.86, 3.72], [3.85, 7.11, 0.53], [8.48, 9.74, 2.41], [9.47, 7.26, 3.16], [5.63, 9.71, 7.84], [3.73, 8.49, 5.88], [6.5, 5.43, 5.04], [8.28, 8.76, 10.84], [6.28, 7.74, 9.57], [4.22, 2.56, 7.08], [3.1, 10.89, 8.44], [6.08, 7.29, 7.05], [7.55, 4.74, 2.52], [2.89, 4.68, 0.71], [10.81, 6.85, 5.31], [10.63, 3.62, 0.7]], "Si": [[9.56, 3.39, 10.44], [9.74, 0.55, 9.54], [0.55, 6.26, 6.73], [9.71, 8.88, 2.94], [2.1, 3.66, 3.72], [6.65, 8.43, 8.11], [3.14, 1.61, 1.58], [4.63, 8.02, 1.66], [9.39, 0.19, 4.66], [3.01, 1.87, 6.28], [2.91, 7.67, 10.2], [9.27, 6.71, 4.72], [9.38, 4.44, 7.7], [4.19, 3.9, 0.11], [7.09, 7.69, 0.04], [5.02, 3.3, 8.28], [0.76, 7.69, 1.09], [7.44, 4.43, 4.13], [3.97, 10.22, 3.08], [2.89, 9.85, 5.64], [4.41, 10.13, 8.93]]}}, "density": {"method": "The volume that VASP's r²SCAN+rVV10 gave after the learned potential's quench.", "known_error": "It was 4% from the measured density (root mean square) in 45 oxide glasses and dense films.", "g_per_cm3": 2.78}, "thermal_conductivity": {"method": "Calculated by the harmonic theory of Allen and Feldman, in r²SCAN+rVV10 without spin, by our plane-wave PAW DFT code. That relaxed the cell's atoms again at its volume, to 0.003 eV/Å, and found its force constants by perturbation theory, at 500 eV and Γ. They were interpolated to 4×4×4 wavevectors, with the long-ranged forces of the Born charges. A mode's diffusivity sums its couplings to the others by the heat flux, and we gave that sum's delta function a Gaussian's standard deviation of 1.4 meV, which is four spacings of the lower half of the modes. The modes have Bose–Einstein statistics, and the structure is frozen at every temperature. Anharmonicity, the long free paths of sound waves, any electrons' heat and a film's interfaces are left out.", "known_error": "It usually reads low, and it failed its check on films. For about 55 bulk oxide glasses at room temperature, it gave a median 0.8 of the measured value, and 0.65 to 1.1 for eight in ten. About a quarter of those were measured as diffusivities, which we multiplied by our own heat capacities. For 19 oxide and nitride films the median was 0.8 too, but that range was 0.5 to 1.6, and it predicted the changes between one laboratory's films no better than assuming none. In–Zn and In–Ga–Zn oxides read 0.45 to 0.75, and no oxide of Hf or Zr could be checked. Other temperatures are nearly unchecked, and the cold values can be much lower still, as Si₃N₄'s was at 100 K.", "at_300_k_w_per_m_k": 0.912, "along_x_y_and_z_at_300_k_w_per_m_k": [0.827, 0.895, 1.01], "by_temperature_w_per_m_k": {"100 K": 0.476, "150 K": 0.654, "200 K": 0.771, "250 K": 0.852, "300 K": 0.912, "400 K": 0.991, "500 K": 1.04, "600 K": 1.07}}, "dielectric_response": {"method": "Perturbation theory in r²SCAN+rVV10 by our DFT code, on a shifted 2×2×2 mesh, with the ions' part from the harmonic modes at Γ. One soft mode can dominate that part in a cell.", "known_error": "These weren't themselves checked against measurements. In 356 oxide cells both constants were a median 2% above those of a method in VASP, whose static constant erred by about 25% against measured oxides. That one was 1.6 to 1.8 times too high for five of nine films with much La or Zr, and only 0.4 to 0.6 of the four highest measured constants, those of Nb₂O₅, SrTa₂O₆, LaLuO₃ and a bismuth borate.", "electronic_dielectric_constant": 2.59, "static_dielectric_constant": 7.75, "mean_born_charges_e": {"Al": 2.73, "Ca": 2.38, "O": -1.73, "Si": 3.09}}, "run_times": ["r²SCAN+rVV10 relaxation, perturbation theory with a field and Allen–Feldman sums in our DFT code (100 atoms): 449 s on 16 vCPUs (AMD EPYC)."]}